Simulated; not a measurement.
{"material": "amorphous Hf₀.₇Si₀.₃O₂ on GaN", "family": "amorphous insulators on GaN and silicon carbide", "design": {"channel": "GaN", "host": "Hf", "guest": "Si", "share": 0.3, "nitrogen": 0}, "what": "one periodic stack of amorphous Hf₀.₇Si₀.₃O₂ and GaN(0001), with two interfaces", "formula": "Ga120Hf26H18N120O83Si11", "method": "Quenched from the melt with the learned potential PET-MAD, and partly relaxed in r²SCAN with the channel's inner planes held. The barriers use this stack's line-up, HSE06 edges for the channel, and dielectric-dependent PBE0 edges for the vibrating glass. The channel is two mirrored halves, whose backs are capped with hydrogen and face each other across a gap.", "check_against_measurements": {"summary": "Barriers for holes were compared with 18 photoemission values from three groups, mostly of simple oxides on GaN. A change of insulator within one group's values was 0.63 eV off, against 1.03 eV for predicting no change, but among the metal oxides alone it was hardly better than predicting no change. Barriers for electrons failed the same check (1.6 eV off, no better than no change), and oxynitrides, the interface's own dipole and the other properties are unchecked.", "properties": {"barrier for holes": {"bar": "missed, with an error in a change of 0.63 eV, where 0.5 was allowed and predicting no change gives 1.03", "least_change_taken_as_resolved": "0.65 eV"}}, "failed": {"barrier for electrons": "an error in a change of 1.63 eV, against a bar of 0.50 and 1.60 for predicting no change"}}, "caveats": ["The hybrid's gaps of these glasses can miss those of real films by about 2 eV either way. Silica's is 9.9 eV against a measured 8.9 (Afanas'ev and Stesmans, 2000), and MgO's barriers on GaN are 2.3 eV for holes and 0.1 for electrons, against a measured 1.2 and 2.8 (Supardan and colleagues, 2019)."], "caution": "Some of these results are doubtful; see the notes after them.", "against_photoemission": "This very pair wasn't compared. In the check's HfO₂ on GaN, the barrier for holes is 0.31 eV above the median of 2 series of measurements (whose values span 1.3 eV). This design may miss by another amount.", "quench_ps": 13.8, "barriers_ev": {"electrons": 2.992, "holes": 0.756}, "r2scan_gap_at_one_k_point_ev": 2.128, "largest_force_left_ev_angstrom": 0.082, "structure_from_learned_potential": {"lattice_angstrom": [[9.567, 5.524, 0.0], [-9.567, 5.524, 0.0], [0.0, 0.0, 45.957]], "sites_fractional": [["Ga", 0.9982, 0.5021, 0.6122], ["Ga", 0.167, 0.8343, 0.6103], ["Ga", 0.9998, 0.0029, 0.6119], ["Ga", 0.1631, 0.3377, 0.6098], ["Ga", 0.3333, 0.6666, 0.6085], ["Ga", 0.3334, 0.1657, 0.603], ["Ga", 0.5019, 0.4923, 0.6134], ["Ga", 0.6653, 0.8319, 0.6138], ["Ga", 0.5001, 0.9958, 0.6077], ["Ga", 0.6711, 0.3337, 0.6053], ["Ga", 0.8371, 0.6711, 0.6125], ["Ga", 0.8354, 0.1654, 0.6072], ["N", 0.1652, 0.6668, 0.5964], ["N", 0.3351, 0.0, 0.5953], ["N", 0.1671, 0.1697, 0.5971], ["N", 0.338, 0.4983, 0.5976], ["N", 0.5026, 0.8303, 0.5958], ["N", 0.5006, 0.3315, 0.5948], ["N", 0.665, 0.664, 0.5992], ["N", 0.8304, 0.9941, 0.5964], ["N", 0.6662, 0.1633, 0.5946], ["N", 0.8367, 0.5065, 0.5963], ["N", 0.0018, 0.8378, 0.597], ["N", 0.9977, 0.3376, 0.5952], ["Ga", 0.1658, 0.6662, 0.5541], ["Ga", 0.3333, 0.9983, 0.5526], ["Ga", 0.1644, 0.1666, 0.5535], ["Ga", 0.3348, 0.4997, 0.5545], ["Ga", 0.5014, 0.8324, 0.5537], ["Ga", 0.5009, 0.3351, 0.5525], ["Ga", 0.6666, 0.6667, 0.5555], ["Ga", 0.8321, 0.9978, 0.5541], ["Ga", 0.6668, 0.1657, 0.5527], ["Ga", 0.836, 0.5029, 0.5539], ["Ga", 0.9998, 0.8338, 0.5546], ["Ga", 0.9996, 0.3349, 0.5534], ["N", 0.0, 0.5, 0.5401], ["N", 0.1667, 0.8333, 0.5401], ["N", 0.0, 0.0, 0.5401], ["N", 0.1667, 0.3333, 0.5401], ["N", 0.3333, 0.6667, 0.5401], ["N", 0.3333, 0.1667, 0.5401], ["N", 0.5, 0.5, 0.5401], ["N", 0.6667, 0.8333, 0.5401], ["N", 0.5, 0.0, 0.5401], ["N", 0.6667, 0.3333, 0.5401], ["N", 0.8333, 0.6667, 0.5401], ["N", 0.8333, 0.1667, 0.5401], ["Ga", 0.0, 0.5, 0.4975], ["Ga", 0.1667, 0.8333, 0.4975], ["Ga", 0.0, 0.0, 0.4975], ["Ga", 0.1667, 0.3333, 0.4975], ["Ga", 0.3333, 0.6667, 0.4975], ["Ga", 0.3333, 0.1667, 0.4975], ["Ga", 0.5, 0.5, 0.4975], ["Ga", 0.6667, 0.8333, 0.4975], ["Ga", 0.5, 0.0, 0.4975], ["Ga", 0.6667, 0.3333, 0.4975], ["Ga", 0.8333, 0.6667, 0.4975], ["Ga", 0.8333, 0.1667, 0.4975], ["N", 0.1667, 0.6667, 0.4836], ["N", 0.3333, 1.0, 0.4836], ["N", 0.1667, 0.1667, 0.4836], ["N", 0.3333, 0.5, 0.4836], ["N", 0.5, 0.8333, 0.4836], ["N", 0.5, 0.3333, 0.4836], ["N", 0.6667, 0.6667, 0.4836], ["N", 0.8333, 1.0, 0.4836], ["N", 0.6667, 0.1667, 0.4836], ["N", 0.8333, 0.5, 0.4836], ["N", 0.0, 0.8333, 0.4836], ["N", 1.0, 0.3333, 0.4836], ["Ga", 0.1667, 0.6667, 0.441], ["Ga", 0.3333, 1.0, 0.441], ["Ga", 0.1667, 0.1667, 0.441], ["Ga", 0.3333, 0.5, 0.441], ["Ga", 0.5, 0.8333, 0.441], ["Ga", 0.5, 0.3333, 0.441], ["Ga", 0.6667, 0.6667, 0.441], ["Ga", 0.8333, 1.0, 0.441], ["Ga", 0.6667, 0.1667, 0.441], ["Ga", 0.8333, 0.5, 0.441], ["Ga", 0.0, 0.8333, 0.441], ["Ga", 1.0, 0.3333, 0.441], ["N", 0.0, 0.5, 0.427], ["N", 0.1667, 0.8333, 0.427], ["N", 0.0, 0.0, 0.427], ["N", 0.1667, 0.3333, 0.427], ["N", 0.3333, 0.6667, 0.427], ["N", 0.3333, 0.1667, 0.427], ["N", 0.5, 0.5, 0.427], ["N", 0.6667, 0.8333, 0.427], ["N", 0.5, 0.0, 0.427], ["N", 0.6667, 0.3333, 0.427], ["N", 0.8333, 0.6667, 0.427], ["N", 0.8333, 0.1667, 0.427], ["Ga", 0.0, 0.5, 0.3845], ["Ga", 0.1667, 0.8333, 0.3845], ["Ga", 0.0, 0.0, 0.3845], ["Ga", 0.1667, 0.3333, 0.3845], ["Ga", 0.3333, 0.6667, 0.3845], ["Ga", 0.3333, 0.1667, 0.3845], ["Ga", 0.5, 0.5, 0.3845], ["Ga", 0.6667, 0.8333, 0.3845], ["Ga", 0.5, 0.0, 0.3845], ["Ga", 0.6667, 0.3333, 0.3845], ["Ga", 0.8333, 0.6667, 0.3845], ["Ga", 0.8333, 0.1667, 0.3845], ["N", 0.1667, 0.6667, 0.3705], ["N", 0.3333, 1.0, 0.3705], ["N", 0.1667, 0.1667, 0.3705], ["N", 0.3333, 0.5, 0.3705], ["N", 0.5, 0.8333, 0.3705], ["N", 0.5, 0.3333, 0.3705], ["N", 0.6667, 0.6667, 0.3705], ["N", 0.8333, 1.0, 0.3705], ["N", 0.6667, 0.1667, 0.3705], ["N", 0.8333, 0.5, 0.3705], ["N", 0.0, 0.8333, 0.3705], ["N", 1.0, 0.3333, 0.3705], ["H", 0.3333, 1.0, 0.3483], ["H", 0.1667, 0.1667, 0.3483], ["H", 0.3333, 0.5, 0.3483], ["H", 0.5, 0.8333, 0.3483], ["H", 0.6667, 0.6667, 0.3483], ["H", 0.6667, 0.1667, 0.3483], ["H", 0.8333, 0.5, 0.3483], ["H", 0.0, 0.8333, 0.3483], ["H", 1.0, 0.3333, 0.3483], ["Ga", 0.9955, 0.4935, 0.0008], ["Ga", 0.1717, 0.8383, 0.0011], ["Ga", 0.9988, 0.9962, 0.9996], ["Ga", 0.1632, 0.3288, 0.0004], ["Ga", 0.3302, 0.6642, 0.9975], ["Ga", 0.3333, 0.1665, 0.0022], ["Ga", 0.4968, 0.5028, 0.9991], ["Ga", 0.6621, 0.8321, 0.999], ["Ga", 0.5, 0.9986, 0.0015], ["Ga", 0.6628, 0.3311, 0.0007], ["Ga", 0.8302, 0.6643, 0.0001], ["Ga", 0.832, 0.1648, 0.0033], ["N", 0.1633, 0.6638, 0.0122], ["N", 0.3356, 0.0002, 0.016], ["N", 0.1639, 0.1634, 0.0141], ["N", 0.3292, 0.4985, 0.013], ["N", 0.4941, 0.8293, 0.0138], ["N", 0.4982, 0.3374, 0.0142], ["N", 0.6643, 0.6676, 0.0137], ["N", 0.8306, 0.9961, 0.0139], ["N", 0.6646, 0.1657, 0.0147], ["N", 0.8325, 0.4982, 0.0138], ["N", 0.0003, 0.8286, 0.014], ["N", 0.9985, 0.3319, 0.0155], ["Ga", 0.1669, 0.6663, 0.0559], ["Ga", 0.3338, 0.9999, 0.0575], ["Ga", 0.166, 0.1661, 0.0565], ["Ga", 0.3332, 0.5002, 0.0559], ["Ga", 0.4991, 0.8323, 0.0563], ["Ga", 0.4999, 0.3346, 0.0566], ["Ga", 0.6662, 0.6669, 0.0562], ["Ga", 0.8329, 0.9985, 0.0565], ["Ga", 0.666, 0.1667, 0.0571], ["Ga", 0.8336, 0.5002, 0.0565], ["Ga", 0.0001, 0.8326, 0.0564], ["Ga", 0.0004, 0.3337, 0.0573], ["N", 0.0, 0.5, 0.0704], ["N", 0.1667, 0.8333, 0.0704], ["N", 0.0, 0.0, 0.0704], ["N", 0.1667, 0.3333, 0.0704], ["N", 0.3333, 0.6667, 0.0704], ["N", 0.3333, 0.1667, 0.0704], ["N", 0.5, 0.5, 0.0704], ["N", 0.6667, 0.8333, 0.0704], ["N", 0.5, 0.0, 0.0704], ["N", 0.6667, 0.3333, 0.0704], ["N", 0.8333, 0.6667, 0.0704], ["N", 0.8333, 0.1667, 0.0704], ["Ga", 0.0, 0.5, 0.113], ["Ga", 0.1667, 0.8333, 0.113], ["Ga", 0.0, 0.0, 0.113], ["Ga", 0.1667, 0.3333, 0.113], ["Ga", 0.3333, 0.6667, 0.113], ["Ga", 0.3333, 0.1667, 0.113], ["Ga", 0.5, 0.5, 0.113], ["Ga", 0.6667, 0.8333, 0.113], ["Ga", 0.5, 0.0, 0.113], ["Ga", 0.6667, 0.3333, 0.113], ["Ga", 0.8333, 0.6667, 0.113], ["Ga", 0.8333, 0.1667, 0.113], ["N", 0.1667, 0.6667, 0.127], ["N", 0.3333, 1.0, 0.127], ["N", 0.1667, 0.1667, 0.127], ["N", 0.3333, 0.5, 0.127], ["N", 0.5, 0.8333, 0.127], ["N", 0.5, 0.3333, 0.127], ["N", 0.6667, 0.6667, 0.127], ["N", 0.8333, 1.0, 0.127], ["N", 0.6667, 0.1667, 0.127], ["N", 0.8333, 0.5, 0.127], ["N", 0.0, 0.8333, 0.127], ["N", 1.0, 0.3333, 0.127], ["Ga", 0.1667, 0.6667, 0.1695], ["Ga", 0.3333, 1.0, 0.1695], ["Ga", 0.1667, 0.1667, 0.1695], ["Ga", 0.3333, 0.5, 0.1695], ["Ga", 0.5, 0.8333, 0.1695], ["Ga", 0.5, 0.3333, 0.1695], ["Ga", 0.6667, 0.6667, 0.1695], ["Ga", 0.8333, 1.0, 0.1695], ["Ga", 0.6667, 0.1667, 0.1695], ["Ga", 0.8333, 0.5, 0.1695], ["Ga", 0.0, 0.8333, 0.1695], ["Ga", 1.0, 0.3333, 0.1695], ["N", 0.0, 0.5, 0.1835], ["N", 0.1667, 0.8333, 0.1835], ["N", 0.0, 0.0, 0.1835], ["N", 0.1667, 0.3333, 0.1835], ["N", 0.3333, 0.6667, 0.1835], ["N", 0.3333, 0.1667, 0.1835], ["N", 0.5, 0.5, 0.1835], ["N", 0.6667, 0.8333, 0.1835], ["N", 0.5, 0.0, 0.1835], ["N", 0.6667, 0.3333, 0.1835], ["N", 0.8333, 0.6667, 0.1835], ["N", 0.8333, 0.1667, 0.1835], ["Ga", 0.0, 0.5, 0.2261], ["Ga", 0.1667, 0.8333, 0.2261], ["Ga", 0.0, 0.0, 0.2261], ["Ga", 0.1667, 0.3333, 0.2261], ["Ga", 0.3333, 0.6667, 0.2261], ["Ga", 0.3333, 0.1667, 0.2261], ["Ga", 0.5, 0.5, 0.2261], ["Ga", 0.6667, 0.8333, 0.2261], ["Ga", 0.5, 0.0, 0.2261], ["Ga", 0.6667, 0.3333, 0.2261], ["Ga", 0.8333, 0.6667, 0.2261], ["Ga", 0.8333, 0.1667, 0.2261], ["N", 0.1667, 0.6667, 0.24], ["N", 0.3333, 1.0, 0.24], ["N", 0.1667, 0.1667, 0.24], ["N", 0.3333, 0.5, 0.24], ["N", 0.5, 0.8333, 0.24], ["N", 0.5, 0.3333, 0.24], ["N", 0.6667, 0.6667, 0.24], ["N", 0.8333, 1.0, 0.24], ["N", 0.6667, 0.1667, 0.24], ["N", 0.8333, 0.5, 0.24], ["N", 0.0, 0.8333, 0.24], ["N", 1.0, 0.3333, 0.24], ["H", 0.3333, 1.0, 0.2622], ["H", 0.1667, 0.1667, 0.2622], ["H", 0.3333, 0.5, 0.2622], ["H", 0.5, 0.8333, 0.2622], ["H", 0.6667, 0.6667, 0.2622], ["H", 0.6667, 0.1667, 0.2622], ["H", 0.8333, 0.5, 0.2622], ["H", 0.0, 0.8333, 0.2622], ["H", 1.0, 0.3333, 0.2622], ["O", 0.8542, 0.3244, 0.751], ["Si", 0.5931, 0.3737, 0.669], ["Hf", 0.295, 0.4823, 0.859], ["Si", 0.7493, 0.678, 0.8257], ["Hf", 0.8485, 0.8587, 0.6776], ["O", 0.5261, 0.2197, 0.6846], ["O", 0.1807, 0.9918, 0.8074], ["O", 0.0255, 0.7513, 0.9272], ["O", 0.5955, 0.8693, 0.8087], ["O", 0.0742, 0.573, 0.7651], ["O", 0.4233, 0.35, 0.7165], ["Hf", 0.9843, 0.197, 0.6794], ["O", 0.7427, 0.1585, 0.8082], ["O", 0.9742, 0.2881, 0.9142], ["Si", 0.1403, 0.9537, 0.7717], ["Hf", 0.0741, 0.9205, 0.8492], ["Hf", 0.5967, 0.4601, 0.871], ["O", 0.3032, 0.8385, 0.697], ["O", 0.0844, 0.5841, 0.7054], ["Si", 0.1644, 0.6743, 0.8763], ["O", 0.5422, 0.148, 0.7413], ["O", 0.5062, 0.0183, 0.9596], ["O", 0.6589, 0.3459, 0.9616], ["O", 0.1935, 0.1536, 0.9074], ["O", 0.9097, 0.7914, 0.8276], ["Hf", 0.4758, 0.8244, 0.6776], ["O", 0.8203, 0.4734, 0.7898], ["O", 0.7949, 0.6452, 0.9604], ["O", 0.9397, 0.8958, 0.886], ["O", 0.3315, 0.675, 0.6483], ["O", 0.8768, 0.3342, 0.8489], ["Si", 0.7279, 0.011, 0.7959], ["O", 0.7167, 0.5214, 0.8337], ["Hf", 0.7921, 0.6981, 0.7522], ["O", 0.4124, 0.3808, 0.8491], ["O", 0.8665, 0.5739, 0.7375], ["O", 0.2497, 0.4479, 0.7589], ["O", 0.3551, 0.5432, 0.8107], ["O", 0.3714, 0.6333, 0.6996], ["O", 0.3604, 0.0416, 0.9149], ["Hf", 0.681, 0.0287, 0.9336], ["O", 0.6286, 0.8403, 0.9599], ["Si", 0.231, 0.4025, 0.7924], ["Hf", 0.1379, 0.6668, 0.9357], ["Hf", 0.2196, 0.7147, 0.7403], ["O", 0.5161, 0.9825, 0.6475], ["O", 0.2727, 0.7415, 0.9042], ["O", 0.8398, 0.9949, 0.9191], ["O", 0.5177, 0.234, 0.8084], ["Si", 0.3383, 0.1601, 0.8979], ["O", 0.4983, 0.5246, 0.9579], ["O", 0.1115, 0.3236, 0.8673], ["O", 0.9058, 0.0278, 0.702], ["Si", 0.9901, 0.3122, 0.9487], ["O", 0.1519, 0.3621, 0.701], ["O", 0.122, 0.3068, 0.9615], ["O", 0.8595, 0.6988, 0.6522], ["Hf", 0.1777, 0.5226, 0.6755], ["O", 0.7167, 0.481, 0.6895], ["O", 0.5731, 0.8618, 0.905], ["O", 0.753, 0.4927, 0.9024], ["O", 0.1254, 0.7824, 0.8622], ["Hf", 0.6668, 0.1558, 0.6695], ["O", 0.2721, 0.2847, 0.7971], ["Hf", 0.4843, 0.6763, 0.9307], ["Hf", 0.3821, 0.1603, 0.725], ["O", 0.1291, 0.3539, 0.6479], ["O", 0.2571, 0.0524, 0.6926], ["O", 0.83, 0.1646, 0.6469], ["O", 0.8783, 0.0356, 0.8055], ["O", 0.2333, 0.6192, 0.8532], ["O", 0.8402, 0.1842, 0.9627], ["O", 0.2279, 0.0991, 0.754], ["Hf", 0.3409, 0.1967, 0.8237], ["O", 0.202, 0.8755, 0.6481], ["O", 0.8282, 0.0593, 0.8657], ["O", 0.2113, 0.8663, 0.7585], ["O", 0.392, 0.7404, 0.7574], ["O", 0.3446, 0.1412, 0.9637], ["O", 0.6813, 0.6934, 0.9139], ["Hf", 0.8938, 0.8175, 0.9316], ["O", 0.6452, 0.3116, 0.8628], ["O", 0.8317, 0.2375, 0.6973], ["O", 0.005, 0.4676, 0.9583], ["O", 0.9828, 0.9532, 0.9618], ["Hf", 0.7315, 0.8645, 0.8815], ["O", 0.0066, 0.529, 0.6529], ["Si", 0.2014, 0.8962, 0.6825], ["O", 0.5044, 0.4302, 0.6513], ["Hf", 0.7128, 0.1423, 0.736], ["O", 0.0717, 0.1047, 0.8487], ["O", 0.2383, 0.8607, 0.9617], ["O", 0.6603, 0.8255, 0.6561], ["Hf", 0.6382, 0.4754, 0.9383], ["O", 0.7731, 0.7452, 0.7128], ["Hf", 0.9505, 0.2011, 0.8322], ["Si", 0.3604, 0.018, 0.9494], ["O", 0.0376, 0.8071, 0.6939], ["O", 0.7011, 0.1812, 0.9096], ["O", 0.9719, 0.8574, 0.7651], ["Hf", 0.3755, 0.489, 0.7266], ["O", 0.7083, 0.9957, 0.7608], ["O", 0.6599, 0.6938, 0.8531], ["O", 0.4726, 0.32, 0.9049], ["O", 0.3094, 0.1014, 0.864], ["Hf", 0.9212, 0.5994, 0.6864], ["Hf", 0.0206, 0.1379, 0.8921], ["Hf", 0.4999, 0.6974, 0.7849], ["O", 0.5517, 0.6146, 0.7491], ["Hf", 0.828, 0.3582, 0.8893], ["O", 0.0328, 0.5474, 0.8957], ["Hf", 0.7171, 0.3255, 0.8203], ["Si", 0.9078, 0.4819, 0.7611], ["O", 0.6049, 0.9976, 0.7], ["O", 0.4039, 0.5544, 0.8952], ["O", 0.0834, 0.3568, 0.8066], ["O", 0.6803, 0.3281, 0.6449], ["O", 0.3192, 0.6556, 0.9567], ["O", 0.6908, 0.6848, 0.7936], ["O", 0.9893, 0.0287, 0.6509]]}, "structure_after_r2scan": {"lattice_angstrom": [[9.567, 5.524, 0.0], [-9.567, 5.524, 0.0], [0.0, 0.0, 45.957]], "sites_fractional": [["Ga", 0.998, 0.5017, 0.613], ["Ga", 0.168, 0.8353, 0.611], ["Ga", 0.9995, 0.0021, 0.6124], ["Ga", 0.1632, 0.3368, 0.6103], ["Ga", 0.3325, 0.666, 0.609], ["Ga", 0.3336, 0.1655, 0.6036], ["Ga", 0.5022, 0.4931, 0.6131], ["Ga", 0.6651, 0.831, 0.614], ["Ga", 0.5004, 0.9961, 0.6083], ["Ga", 0.6708, 0.3331, 0.6054], ["Ga", 0.8375, 0.6707, 0.6128], ["Ga", 0.8341, 0.1657, 0.6079], ["N", 0.1647, 0.667, 0.5968], ["N", 0.3358, 0.0001, 0.5953], ["N", 0.1666, 0.1688, 0.5972], ["N", 0.3377, 0.4983, 0.5976], ["N", 0.5024, 0.8302, 0.5962], ["N", 0.5006, 0.3315, 0.5949], ["N", 0.6658, 0.6644, 0.599], ["N", 0.8305, 0.9949, 0.5968], ["N", 0.6657, 0.163, 0.5946], ["N", 0.8368, 0.506, 0.5965], ["N", 0.0026, 0.8379, 0.5972], ["N", 0.9974, 0.3373, 0.5956], ["Ga", 0.1655, 0.6662, 0.5545], ["Ga", 0.3335, 0.9984, 0.5529], ["Ga", 0.1643, 0.1666, 0.5538], ["Ga", 0.3346, 0.4998, 0.5547], ["Ga", 0.5014, 0.8324, 0.554], ["Ga", 0.5008, 0.3349, 0.5527], ["Ga", 0.6669, 0.6669, 0.5556], ["Ga", 0.8321, 0.998, 0.5545], ["Ga", 0.6667, 0.1655, 0.5529], ["Ga", 0.8362, 0.5031, 0.5542], ["Ga", 0.0, 0.8339, 0.5549], ["Ga", 0.9994, 0.3349, 0.5538], ["N", 0.0, 0.5, 0.5401], ["N", 0.1667, 0.8333, 0.5401], ["N", 0.0, 0.0, 0.5401], ["N", 0.1667, 0.3333, 0.5401], ["N", 0.3333, 0.6667, 0.5401], ["N", 0.3333, 0.1667, 0.5401], ["N", 0.5, 0.5, 0.5401], ["N", 0.6667, 0.8333, 0.5401], ["N", 0.5, 0.0, 0.5401], ["N", 0.6667, 0.3333, 0.5401], ["N", 0.8333, 0.6667, 0.5401], ["N", 0.8333, 0.1667, 0.5401], ["Ga", 0.0, 0.5, 0.4975], ["Ga", 0.1667, 0.8333, 0.4975], ["Ga", 0.0, 0.0, 0.4975], ["Ga", 0.1667, 0.3333, 0.4975], ["Ga", 0.3333, 0.6667, 0.4975], ["Ga", 0.3333, 0.1667, 0.4975], ["Ga", 0.5, 0.5, 0.4975], ["Ga", 0.6667, 0.8333, 0.4975], ["Ga", 0.5, 0.0, 0.4975], ["Ga", 0.6667, 0.3333, 0.4975], ["Ga", 0.8333, 0.6667, 0.4975], ["Ga", 0.8333, 0.1667, 0.4975], ["N", 0.1667, 0.6667, 0.4836], ["N", 0.3333, 1.0, 0.4836], ["N", 0.1667, 0.1667, 0.4836], ["N", 0.3333, 0.5, 0.4836], ["N", 0.5, 0.8333, 0.4836], ["N", 0.5, 0.3333, 0.4836], ["N", 0.6667, 0.6667, 0.4836], ["N", 0.8333, 1.0, 0.4836], ["N", 0.6667, 0.1667, 0.4836], ["N", 0.8333, 0.5, 0.4836], ["N", 0.0, 0.8333, 0.4836], ["N", 1.0, 0.3333, 0.4836], ["Ga", 0.1667, 0.6667, 0.441], ["Ga", 0.3333, 1.0, 0.441], ["Ga", 0.1667, 0.1667, 0.441], ["Ga", 0.3333, 0.5, 0.441], ["Ga", 0.5, 0.8333, 0.441], ["Ga", 0.5, 0.3333, 0.441], ["Ga", 0.6667, 0.6667, 0.441], ["Ga", 0.8333, 1.0, 0.441], ["Ga", 0.6667, 0.1667, 0.441], ["Ga", 0.8333, 0.5, 0.441], ["Ga", 0.0, 0.8333, 0.441], ["Ga", 1.0, 0.3333, 0.441], ["N", 0.0, 0.5, 0.427], ["N", 0.1667, 0.8333, 0.427], ["N", 0.0, 0.0, 0.427], ["N", 0.1667, 0.3333, 0.427], ["N", 0.3333, 0.6667, 0.427], ["N", 0.3333, 0.1667, 0.427], ["N", 0.5, 0.5, 0.427], ["N", 0.6667, 0.8333, 0.427], ["N", 0.5, 0.0, 0.427], ["N", 0.6667, 0.3333, 0.427], ["N", 0.8333, 0.6667, 0.427], ["N", 0.8333, 0.1667, 0.427], ["Ga", 0.0, 0.5, 0.3845], ["Ga", 0.1667, 0.8333, 0.3845], ["Ga", 0.0, 0.0, 0.3845], ["Ga", 0.1667, 0.3333, 0.3845], ["Ga", 0.3333, 0.6667, 0.3845], ["Ga", 0.3333, 0.1667, 0.3845], ["Ga", 0.5, 0.5, 0.3845], ["Ga", 0.6667, 0.8333, 0.3845], ["Ga", 0.5, 0.0, 0.3845], ["Ga", 0.6667, 0.3333, 0.3845], ["Ga", 0.8333, 0.6667, 0.3845], ["Ga", 0.8333, 0.1667, 0.3845], ["N", 0.1667, 0.6667, 0.3705], ["N", 0.3333, 1.0, 0.3705], ["N", 0.1667, 0.1667, 0.3705], ["N", 0.3333, 0.5, 0.3705], ["N", 0.5, 0.8333, 0.3705], ["N", 0.5, 0.3333, 0.3705], ["N", 0.6667, 0.6667, 0.3705], ["N", 0.8333, 1.0, 0.3705], ["N", 0.6667, 0.1667, 0.3705], ["N", 0.8333, 0.5, 0.3705], ["N", 0.0, 0.8333, 0.3705], ["N", 1.0, 0.3333, 0.3705], ["H", 0.3333, 1.0, 0.3483], ["H", 0.1667, 0.1667, 0.3483], ["H", 0.3333, 0.5, 0.3483], ["H", 0.5, 0.8333, 0.3483], ["H", 0.6667, 0.6667, 0.3483], ["H", 0.6667, 0.1667, 0.3483], ["H", 0.8333, 0.5, 0.3483], ["H", 0.0, 0.8333, 0.3483], ["H", 1.0, 0.3333, 0.3483], ["Ga", 0.9974, 0.4962, 0.0011], ["Ga", 0.1742, 0.8404, 0.001], ["Ga", 0.9999, 0.9976, 0.9993], ["Ga", 0.1648, 0.3303, 0.0006], ["Ga", 0.3328, 0.6657, 0.9975], ["Ga", 0.3348, 0.1683, 0.0021], ["Ga", 0.4984, 0.505, 0.9984], ["Ga", 0.6634, 0.8341, 0.9983], ["Ga", 0.5019, 0.0003, 0.0015], ["Ga", 0.6642, 0.3332, 0.0008], ["Ga", 0.8314, 0.6663, 1.0], ["Ga", 0.8334, 0.1667, 0.0034], ["N", 0.1657, 0.666, 0.0124], ["N", 0.3376, 0.0022, 0.016], ["N", 0.1651, 0.1645, 0.0141], ["N", 0.3312, 0.4999, 0.0131], ["N", 0.4959, 0.8311, 0.0138], ["N", 0.4996, 0.3396, 0.0141], ["N", 0.6653, 0.6695, 0.0136], ["N", 0.832, 0.9979, 0.0138], ["N", 0.6661, 0.1676, 0.0148], ["N", 0.8339, 0.5003, 0.0139], ["N", 0.0022, 0.8304, 0.0138], ["N", 1.0, 0.334, 0.0156], ["Ga", 0.1672, 0.6667, 0.0558], ["Ga", 0.3341, 0.0002, 0.0575], ["Ga", 0.166, 0.1661, 0.0564], ["Ga", 0.3336, 0.5004, 0.0558], ["Ga", 0.4994, 0.8326, 0.0561], ["Ga", 0.5, 0.3351, 0.0563], ["Ga", 0.666, 0.6671, 0.0559], ["Ga", 0.8328, 0.9985, 0.0563], ["Ga", 0.6661, 0.1669, 0.057], ["Ga", 0.8336, 0.5005, 0.0564], ["Ga", 0.0002, 0.8327, 0.0562], ["Ga", 0.0005, 0.3338, 0.0574], ["N", 0.0, 0.5, 0.0704], ["N", 0.1667, 0.8333, 0.0704], ["N", 0.0, 0.0, 0.0704], ["N", 0.1667, 0.3333, 0.0704], ["N", 0.3333, 0.6667, 0.0704], ["N", 0.3333, 0.1667, 0.0704], ["N", 0.5, 0.5, 0.0704], ["N", 0.6667, 0.8333, 0.0704], ["N", 0.5, 0.0, 0.0704], ["N", 0.6667, 0.3333, 0.0704], ["N", 0.8333, 0.6667, 0.0704], ["N", 0.8333, 0.1667, 0.0704], ["Ga", 0.0, 0.5, 0.113], ["Ga", 0.1667, 0.8333, 0.113], ["Ga", 0.0, 0.0, 0.113], ["Ga", 0.1667, 0.3333, 0.113], ["Ga", 0.3333, 0.6667, 0.113], ["Ga", 0.3333, 0.1667, 0.113], ["Ga", 0.5, 0.5, 0.113], ["Ga", 0.6667, 0.8333, 0.113], ["Ga", 0.5, 0.0, 0.113], ["Ga", 0.6667, 0.3333, 0.113], ["Ga", 0.8333, 0.6667, 0.113], ["Ga", 0.8333, 0.1667, 0.113], ["N", 0.1667, 0.6667, 0.127], ["N", 0.3333, 1.0, 0.127], ["N", 0.1667, 0.1667, 0.127], ["N", 0.3333, 0.5, 0.127], ["N", 0.5, 0.8333, 0.127], ["N", 0.5, 0.3333, 0.127], ["N", 0.6667, 0.6667, 0.127], ["N", 0.8333, 1.0, 0.127], ["N", 0.6667, 0.1667, 0.127], ["N", 0.8333, 0.5, 0.127], ["N", 0.0, 0.8333, 0.127], ["N", 1.0, 0.3333, 0.127], ["Ga", 0.1667, 0.6667, 0.1695], ["Ga", 0.3333, 1.0, 0.1695], ["Ga", 0.1667, 0.1667, 0.1695], ["Ga", 0.3333, 0.5, 0.1695], ["Ga", 0.5, 0.8333, 0.1695], ["Ga", 0.5, 0.3333, 0.1695], ["Ga", 0.6667, 0.6667, 0.1695], ["Ga", 0.8333, 1.0, 0.1695], ["Ga", 0.6667, 0.1667, 0.1695], ["Ga", 0.8333, 0.5, 0.1695], ["Ga", 0.0, 0.8333, 0.1695], ["Ga", 1.0, 0.3333, 0.1695], ["N", 0.0, 0.5, 0.1835], ["N", 0.1667, 0.8333, 0.1835], ["N", 0.0, 0.0, 0.1835], ["N", 0.1667, 0.3333, 0.1835], ["N", 0.3333, 0.6667, 0.1835], ["N", 0.3333, 0.1667, 0.1835], ["N", 0.5, 0.5, 0.1835], ["N", 0.6667, 0.8333, 0.1835], ["N", 0.5, 0.0, 0.1835], ["N", 0.6667, 0.3333, 0.1835], ["N", 0.8333, 0.6667, 0.1835], ["N", 0.8333, 0.1667, 0.1835], ["Ga", 0.0, 0.5, 0.2261], ["Ga", 0.1667, 0.8333, 0.2261], ["Ga", 0.0, 0.0, 0.2261], ["Ga", 0.1667, 0.3333, 0.2261], ["Ga", 0.3333, 0.6667, 0.2261], ["Ga", 0.3333, 0.1667, 0.2261], ["Ga", 0.5, 0.5, 0.2261], ["Ga", 0.6667, 0.8333, 0.2261], ["Ga", 0.5, 0.0, 0.2261], ["Ga", 0.6667, 0.3333, 0.2261], ["Ga", 0.8333, 0.6667, 0.2261], ["Ga", 0.8333, 0.1667, 0.2261], ["N", 0.1667, 0.6667, 0.24], ["N", 0.3333, 1.0, 0.24], ["N", 0.1667, 0.1667, 0.24], ["N", 0.3333, 0.5, 0.24], ["N", 0.5, 0.8333, 0.24], ["N", 0.5, 0.3333, 0.24], ["N", 0.6667, 0.6667, 0.24], ["N", 0.8333, 1.0, 0.24], ["N", 0.6667, 0.1667, 0.24], ["N", 0.8333, 0.5, 0.24], ["N", 0.0, 0.8333, 0.24], ["N", 1.0, 0.3333, 0.24], ["H", 0.3333, 1.0, 0.2622], ["H", 0.1667, 0.1667, 0.2622], ["H", 0.3333, 0.5, 0.2622], ["H", 0.5, 0.8333, 0.2622], ["H", 0.6667, 0.6667, 0.2622], ["H", 0.6667, 0.1667, 0.2622], ["H", 0.8333, 0.5, 0.2622], ["H", 0.0, 0.8333, 0.2622], ["H", 1.0, 0.3333, 0.2622], ["O", 0.8524, 0.3112, 0.7533], ["Si", 0.5952, 0.3774, 0.6686], ["Hf", 0.3009, 0.4813, 0.8569], ["Si", 0.7708, 0.6876, 0.8264], ["Hf", 0.8455, 0.856, 0.6779], ["O", 0.5224, 0.2242, 0.6845], ["O", 0.1964, 0.0006, 0.8084], ["O", 0.0322, 0.7537, 0.9285], ["O", 0.6302, 0.8859, 0.816], ["O", 0.0821, 0.5603, 0.7644], ["O", 0.4295, 0.3648, 0.7183], ["Hf", 0.9736, 0.191, 0.6794], ["O", 0.7662, 0.1718, 0.8101], ["O", 0.9791, 0.2951, 0.9149], ["Si", 0.1558, 0.9507, 0.7733], ["Hf", 0.0925, 0.9318, 0.8512], ["Hf", 0.6087, 0.4732, 0.8708], ["O", 0.3081, 0.8429, 0.6977], ["O", 0.0921, 0.5922, 0.7055], ["Si", 0.182, 0.6817, 0.8767], ["O", 0.5487, 0.1502, 0.7402], ["O", 0.5121, 0.0239, 0.9599], ["O", 0.6606, 0.3497, 0.9618], ["O", 0.2049, 0.1575, 0.9084], ["O", 0.932, 0.7961, 0.8293], ["Hf", 0.4718, 0.8221, 0.6776], ["O", 0.8329, 0.4829, 0.7889], ["O", 0.797, 0.6483, 0.9605], ["O", 0.9503, 0.9031, 0.8867], ["O", 0.3289, 0.672, 0.6485], ["O", 0.8994, 0.3505, 0.8491], ["Si", 0.7504, 0.0242, 0.7992], ["O", 0.7297, 0.5274, 0.8332], ["Hf", 0.8101, 0.6948, 0.7532], ["O", 0.4258, 0.3845, 0.8487], ["O", 0.8766, 0.5659, 0.7365], ["O", 0.2598, 0.4447, 0.759], ["O", 0.4023, 0.5711, 0.8082], ["O", 0.3695, 0.6291, 0.6998], ["O", 0.3709, 0.0474, 0.915], ["Hf", 0.6854, 0.0345, 0.9329], ["O", 0.6317, 0.8455, 0.9594], ["Si", 0.2836, 0.4211, 0.7924], ["Hf", 0.1467, 0.6703, 0.936], ["Hf", 0.2282, 0.7103, 0.7411], ["O", 0.5144, 0.9819, 0.6481], ["O", 0.2884, 0.7413, 0.9053], ["O", 0.8449, 0.0012, 0.9187], ["O", 0.5384, 0.2262, 0.8099], ["Si", 0.35, 0.1671, 0.8981], ["O", 0.5018, 0.5293, 0.9573], ["O", 0.1238, 0.3315, 0.871], ["O", 0.8873, 0.0201, 0.7024], ["Si", 0.9925, 0.3166, 0.9493], ["O", 0.1219, 0.3519, 0.7016], ["O", 0.1234, 0.3091, 0.962], ["O", 0.861, 0.7002, 0.6522], ["Hf", 0.1737, 0.5156, 0.6765], ["O", 0.719, 0.4804, 0.6891], ["O", 0.5816, 0.87, 0.9039], ["O", 0.7624, 0.5017, 0.9032], ["O", 0.1497, 0.7978, 0.8643], ["Hf", 0.6601, 0.1546, 0.6711], ["O", 0.3415, 0.3144, 0.7927], ["Hf", 0.4876, 0.6818, 0.9288], ["Hf", 0.3911, 0.1732, 0.7249], ["O", 0.1283, 0.3478, 0.6482], ["O", 0.2621, 0.0575, 0.6937], ["O", 0.8217, 0.1643, 0.6474], ["O", 0.909, 0.0602, 0.804], ["O", 0.2468, 0.6251, 0.8529], ["O", 0.8426, 0.1883, 0.963], ["O", 0.2402, 0.092, 0.7544], ["Hf", 0.3647, 0.2024, 0.8228], ["O", 0.2112, 0.8867, 0.6482], ["O", 0.8466, 0.0711, 0.8653], ["O", 0.2242, 0.8566, 0.7627], ["O", 0.4041, 0.7283, 0.7561], ["O", 0.347, 0.1433, 0.9638], ["O", 0.6866, 0.7009, 0.9137], ["Hf", 0.8986, 0.8186, 0.9314], ["O", 0.6641, 0.3258, 0.8631], ["O", 0.821, 0.2327, 0.6988], ["O", 0.0092, 0.4724, 0.9589], ["O", 0.9846, 0.9559, 0.9615], ["Hf", 0.7418, 0.8751, 0.8807], ["O", 0.0054, 0.5265, 0.6536], ["Si", 0.2085, 0.9022, 0.6829], ["O", 0.5079, 0.4359, 0.651], ["Hf", 0.7109, 0.1297, 0.737], ["O", 0.087, 0.1145, 0.8503], ["O", 0.2453, 0.8647, 0.9618], ["O", 0.6581, 0.8213, 0.6561], ["Hf", 0.6404, 0.4775, 0.9381], ["O", 0.7967, 0.7375, 0.7126], ["Hf", 0.9758, 0.2155, 0.8337], ["Si", 0.3662, 0.0222, 0.9495], ["O", 0.046, 0.8118, 0.6936], ["O", 0.7111, 0.1907, 0.9095], ["O", 0.9883, 0.8535, 0.7662], ["Hf", 0.4065, 0.5186, 0.73], ["O", 0.6952, 0.9793, 0.7654], ["O", 0.6808, 0.6997, 0.854], ["O", 0.4833, 0.3269, 0.9047], ["O", 0.3234, 0.1103, 0.8642], ["Hf", 0.9245, 0.6047, 0.688], ["Hf", 0.0321, 0.1452, 0.8939], ["Hf", 0.5429, 0.7365, 0.7851], ["O", 0.5859, 0.6372, 0.7502], ["Hf", 0.8396, 0.3687, 0.8895], ["O", 0.0462, 0.5572, 0.8957], ["Hf", 0.7372, 0.3379, 0.8213], ["Si", 0.9151, 0.4742, 0.7606], ["O", 0.6025, 0.99, 0.7009], ["O", 0.4174, 0.5591, 0.893], ["O", 0.1552, 0.3706, 0.8149], ["O", 0.6765, 0.3242, 0.6448], ["O", 0.3234, 0.6569, 0.957], ["O", 0.7176, 0.704, 0.7946], ["O", 0.986, 0.0249, 0.6516]]}, "definitions": "The barrier for holes is the channel's valence edge less the insulator's, and that for electrons is the insulator's conduction edge less the channel's. By our own rule, the glass's valence edge passes over one filled level for every 20 anions, which in oxides usually puts it 0.2 to 0.7 eV under the highest, and with nitrogen can put it further. Its conduction edge passes over up to as many empty levels that are spread over fewer than ten atoms.", "notes_on_the_results": {"known_limit": "Against 12 measured cases on GaN and SiC, ten of this method's conduction edges were within about 0.8 eV, as often high as low. MgO's was about 3 eV too low, and that of an oxide of Al and Ti 1.5 eV too high. So a change in the barrier for electrons between insulators was no better than predicting none. "}, "run_times": ["r²SCAN and HSE06 on the channel's crystal (4 atoms): 11 s on 16 vCPUs (Intel Xeon).", "melt, quench and vibrations of the glass with PET-MAD, 6 runs (102 atoms): 1,969 to 2,621 s each on 4 vCPUs (AMD EPYC).", "r²SCAN relaxation of the glass in the DFT code, 6 runs (102 atoms): 174 to 953 s each on 16 vCPUs (AMD EPYC, Intel Xeon).", "levels of the glass in the DFT code, once with HSE06 and twice with dielectric-dependent PBE0, 6 runs (102 atoms): 341 to 704 s each on 16 vCPUs (AMD EPYC, Intel Xeon).", "melt and quench of the insulator on the channel with PET-MAD, 10 runs (288 atoms): 689 to 1,713 s each on 16 vCPUs (AMD EPYC, Intel Xeon).", "r²SCAN relaxation of the stack in the DFT code, 10 runs (378 atoms): 384 to 1,219 s each on 16 vCPUs (AMD EPYC, Intel Xeon)."]}